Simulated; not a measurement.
{"formula": "Cu6GaO8Br", "space_group": "Fm-3m", "property": "band gap", "method": {"name": "HSE06, without phonons or spin–orbit coupling", "program": "dft", "known_error": "In our tests on nine magnetic oxides of copper, HSE06's gap was always wider than the measured one, by 1.4 eV on average."}, "notes": ["Whether the gap is direct is judged in the zone of the magnetic cell, which is twice as large as the crystal's primitive cell and folds its bands.", "The remaining notes are on the crystal's structure and ground state.", "r²SCAN can choose the wrong magnetic order, or give one to a crystal that really has none."], "caution": "The crystal's structure or ground state is in some doubt; see the notes after the results.", "structure": {"cell": {"a": 8.995}, "sites": [["Cu", "24d", 0, 0.25, 0.25], ["Ga", "4a", 0, 0, 0], ["Br", "4b", 0.5, 0.5, 0.5], ["O", "32f", 0.1388, 0.1388, 0.1388]], "relaxed_in": "r²SCAN", "starting_structure": "a guess, made by putting other elements into a structure that a learned potential had relaxed, and scaling its cell"}, "values": {"band_gap_eV": 0.57, "gap_type": "indirect, but nearly direct", "least_direct_gap_eV": 0.59, "sizes_of_the_largest_moments_within_atomic_spheres_μB": {"Cu": 0.71, "O": 0.11}}, "ground_state": {"method": "r²SCAN", "program": "dft", "energy_above_hull_meV_per_atom": 0, "band_gap_eV": 0.1, "magnetic_order": "antiferromagnetic", "kind_of_order_is_decided_in_this_method": false}, "notes_on_the_results": {"notes": ["The remaining notes are on the crystal's structure and ground state.", "In its magnetic order, a distortion strains the crystal by up to 1.3% and shifts atoms by up to 0.08 Å, which is averaged out in the structure that is given."]}, "run_times": {"this_property": ["HSE06 single point with band energies, 4 runs (32 atoms, 24 k-points, spin-polarised): from 2.6 min (bands at 6 k-points) to 3.9 min (bands at 17 k-points) on 32 vCPUs (Intel Xeon), summing to 14 min.", "PBEsol+U single point, 2 runs (32 atoms, 9 k-points, spin-polarised): 24 to 27 s each on 4 vCPUs (Intel Xeon).", "PBEsol+U search for the lowest filling of the orbitals (32 atoms, 9 k-points, spin-polarised, light settings): 97 s on 4 vCPUs (Intel Xeon).", "Together these used 7.4 vCPU-hours."]}}